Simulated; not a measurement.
{"material": "amorphous Ge₂₀Te₈₀", "family": "infrared chalcogenide glasses", "design": {"base": "Te", "second": "Ge", "second_percent": 20, "third": null, "third_percent": 0, "fourth": null, "fourth_percent": 0}, "nominal_atomic_percent": {"Ge": 20.0, "Te": 80.0}, "method": "One cell of this glass, which learned potentials quenched from the melt and DFT then relaxed. One cell's values scatter about the glass's. The melts were cooled under a load, which was chosen to bring six trial glasses near their measured densities. So fast a quench leaves more disorder than a real glass has, and the composition may really crystallise or unmix. VASP then calculated the cells in r²SCAN+rVV10 at one k-point, without spin. A cell counts as relaxed if no force is over 0.15 eV/Å. A learned potential proposes how the ions follow a strain or a field, and directions in which it slides are pinned. That can leave one cell's modulus a fifth too high. The moduli are Voigt's averages, an upper bound. Neighbours are counted within 0.4 Å of the sum of their covalent radii but not across four-membered rings, and their means are over the atoms. The mean bond length averages each kind of bond's median. The formation energy is from the elements' crystals and molecules, whose runs had their own cutoff and k-meshes, with no correction. The electrons' responses are plain r²SCAN's. The spectrum is of independent electrons on a finer mesh, with the empty bands raised by HSE06's shift. Tauc's line is fitted where α is 100,000 to 400,000 per cm. The index is at 1550 nm, from that spectrum alone. The index leaves out the defects' absorption, below the Tauc gap or under 0.25 eV in r²SCAN. A nearly gapless cell's index can be a fifth from the others'.", "check_against_measurements": {"summary": "Against measurements on chalcogenide films and glasses, this method's mean error, and its root-mean-square error in a change, were: density 3% low and 4% (32 cases, and 1 with no value); Young's modulus 14% low and 20% (32 cases); index 7% high and 11% (18 cases); dielectric constant κ 4% high and 24% (8 cases, and 2 with no value); Tauc gap 22% low and 29% (27 cases). Over amorphous materials of all sorts, they were 1% high and 2% for 50 bond lengths, and 1% high and 13% for 53 coordination numbers. Between like materials the Tauc gap did no better than predicting no change. There were too few cases to judge dielectric constant κ. No formation energy or thermal conductivity was compared.", "properties": {"density": {"bar": "met", "least_change_taken_as_resolved": "10%"}, "Young's modulus": {"bar": "missed, with an error in a change of 20%, against a bar of 13% and 44% for predicting no change", "least_change_taken_as_resolved": "22%"}, "refractive index": {"bar": "missed, with an error in a change of 11%, against a bar of 3.5% and 22% for predicting no change", "least_change_taken_as_resolved": "13%"}, "mean bond length": {"bar": "missed, with an error in a change of 2.7% among films, against a bar of 2% and 22% for predicting no change", "least_change_taken_as_resolved": "4%"}, "mean coordination number": {"bar": "missed, with an error in a change of 13% (15% among films), against a bar of 10% and 69% for predicting no change", "least_change_taken_as_resolved": "17%"}}, "failed": {"Tauc gap, between like materials": "an error in a change of 29%, against a bar of 9% and 24% for predicting no change"}}, "atoms_in_the_cell": {"Ge": 20, "Te": 80}, "density_g_per_cm3": 5.49, "youngs_modulus_gpa": 20.864, "mean_coordination": 2.5, "mean_bond_length_angstrom": 2.724, "formation_energy_ev_per_atom": 0.08, "refractive_index": 4.62, "tauc_gap_ev": 0.544, "bulk_modulus_gpa": 16.301, "shear_modulus_gpa": 8.108, "hse06_gap_between_levels_at_gamma_ev": 0.526, "failures": ["It gave no response to a field. Its ε∞ was very uneven or far too large, as a level in the gap can make it, and is left out."], "structure_from_the_learned_potential": {"cubic_cell_side_angstrom": 15.052, "positions_angstrom": {"Ge": [[1.068, 10.437, 4.245], [10.83, 8.628, 6.82], [0.624, 14.416, 15.03], [8.517, 9.138, 9.044], [13.457, 12.939, 8.498], [4.157, 8.773, 4.155], [12.136, 3.677, 9.981], [3.027, 12.715, 2.076], [1.927, 9.171, 10.731], [13.964, 10.591, 5.388], [14.796, 7.913, 13.883], [0.648, 1.379, 8.338], [4.704, 7.017, 9.125], [2.234, 1.161, 11.902], [8.757, 9.672, 12.452], [7.658, 1.369, 1.224], [10.773, 0.088, 9.806], [4.607, 1.292, 8.987], [11.111, 11.78, 10.72], [11.056, 3.93, 4.474]], "Te": [[11.611, 3.357, 13.64], [4.358, 3.7, 14.286], [7.129, 13.259, 7.514], [6.734, 12.411, 4.724], [7.443, 4.617, 13.834], [14.645, 14.301, 6.616], [12.87, 12.837, 4.758], [13.327, 5.334, 4.468], [0.827, 6.861, 10.127], [13.243, 2.517, 1.513], [1.04, 15.004, 2.565], [9.951, 5.695, 12.895], [2.456, 6.621, 7.934], [2.754, 13.114, 14.367], [5.613, 4.846, 10.308], [1.891, 4.209, 3.2], [8.91, 10.285, 6.418], [8.345, 12.15, 0.475], [14.116, 2.546, 4.347], [8.877, 5.006, 5.356], [10.005, 14.08, 12.176], [11.73, 1.636, 5.527], [5.538, 6.557, 4.024], [12.881, 7.261, 12.181], [13.819, 12.923, 11.013], [4.78, 10.253, 2.05], [5.25, 6.479, 1.149], [1.183, 5.843, 14.627], [5.565, 14.889, 1.614], [0.089, 3.687, 7.157], [6.169, 1.667, 4.746], [13.427, 13.014, 0.161], [10.184, 11.179, 3.557], [6.772, 14.959, 10.028], [12.723, 4.985, 7.802], [2.734, 12.089, 5.341], [2.836, 1.963, 1.953], [3.291, 8.312, 0.624], [10.891, 13.231, 8.01], [8.764, 8.701, 3.476], [6.093, 13.533, 14.359], [9.539, 3.76, 10.477], [1.89, 10.79, 8.645], [11.764, 15.021, 14.201], [10.656, 3.503, 1.917], [14.243, 10.382, 8.048], [4.826, 13.073, 10.926], [1.709, 7.939, 4.343], [7.944, 7.448, 11.437], [7.296, 3.5, 2.673], [5.934, 3.429, 7.891], [13.631, 4.486, 12.102], [2.977, 5.373, 12.466], [8.416, 14.681, 4.592], [13.079, 1.246, 10.223], [2.405, 1.433, 6.131], [4.685, 1.437, 12.732], [0.363, 1.535, 13.643], [8.081, 11.378, 10.604], [12.572, 8.449, 4.816], [9.123, 1.666, 8.545], [11.929, 6.452, 1.296], [4.762, 10.114, 6.286], [4.784, 14.777, 6.763], [6.303, 7.601, 7.159], [13.728, 8.595, 1.134], [9.456, 7.785, 0.957], [1.011, 10.036, 13.033], [1.662, 3.015, 10.172], [0.817, 11.208, 1.773], [11.321, 9.025, 9.382], [3.727, 3.866, 5.451], [9.847, 6.318, 7.625], [7.215, 9.777, 14.514], [8.189, 1.961, 13.77], [9.623, 14.848, 2.016], [11.321, 10.045, 12.923], [4.536, 8.923, 10.9], [11.082, 10.905, 0.958], [2.252, 13.982, 10.493]]}}, "structure_relaxed_by_dft": {"cubic_cell_side_angstrom": 15.222, "positions_angstrom": {"Ge": [[1.098, 10.592, 4.351], [11.095, 8.673, 6.961], [0.709, 14.442, 15.197], [8.775, 9.203, 8.965], [13.601, 13.228, 8.618], [4.261, 8.931, 4.189], [12.317, 3.706, 10.08], [3.11, 12.7, 2.202], [1.893, 9.313, 10.808], [14.197, 10.735, 5.566], [14.939, 7.992, 14.045], [0.527, 1.545, 8.428], [4.761, 7.243, 9.204], [2.213, 1.216, 12.075], [8.895, 9.787, 12.472], [7.589, 1.287, 1.276], [10.935, 0.077, 9.954], [4.666, 1.445, 9.049], [11.185, 11.898, 10.775], [11.121, 3.83, 4.393]], "Te": [[11.764, 3.302, 13.798], [4.296, 3.696, 14.404], [7.264, 13.639, 7.728], [6.935, 12.53, 4.96], [7.367, 4.523, 13.933], [14.747, 14.612, 6.705], [13.037, 12.945, 4.907], [13.44, 5.088, 4.305], [0.82, 7.03, 10.099], [13.188, 2.714, 1.11], [1.152, 15.074, 2.542], [9.901, 5.838, 13.119], [2.54, 6.926, 7.952], [2.886, 13.043, 14.552], [5.642, 5.001, 10.328], [1.817, 4.13, 3.221], [9.306, 10.462, 6.451], [8.34, 12.143, 0.608], [14.294, 2.429, 4.14], [9.036, 5.106, 5.274], [10.078, 14.18, 12.312], [11.88, 1.59, 5.472], [5.493, 6.624, 4.037], [13.064, 7.223, 12.35], [13.927, 13.162, 11.151], [4.886, 10.393, 2.065], [5.257, 6.611, 1.196], [1.391, 6.065, 14.754], [5.54, 14.89, 1.872], [0.195, 3.997, 7.436], [6.199, 1.648, 4.787], [13.586, 13.102, 0.126], [10.575, 11.186, 3.549], [6.885, 0.159, 10.168], [12.837, 4.938, 7.824], [2.84, 12.263, 5.263], [2.991, 1.847, 2.081], [3.293, 8.45, 0.642], [11.009, 13.414, 8.095], [9.066, 8.761, 3.569], [5.933, 13.507, 14.734], [9.723, 3.778, 10.693], [1.978, 10.963, 8.761], [11.87, 15.063, 14.29], [10.572, 3.551, 1.838], [14.469, 10.695, 8.234], [4.876, 13.611, 11.261], [1.796, 8.106, 4.335], [8.19, 7.475, 11.497], [7.245, 3.459, 2.691], [5.928, 3.607, 7.907], [13.779, 4.485, 12.283], [3.117, 5.441, 12.54], [8.459, 14.893, 4.736], [13.218, 1.232, 10.499], [2.39, 1.406, 6.277], [4.644, 1.296, 13.006], [0.351, 1.429, 13.885], [8.224, 11.4, 10.509], [13.07, 8.406, 5.261], [9.37, 1.763, 8.71], [11.973, 6.499, 1.38], [4.898, 10.22, 6.365], [4.853, 15.01, 6.895], [6.388, 7.83, 7.245], [13.831, 8.64, 1.135], [9.53, 7.796, 1.015], [0.85, 10.168, 13.065], [1.589, 3.093, 10.374], [0.844, 11.279, 1.838], [11.57, 9.105, 9.524], [3.549, 3.878, 5.517], [9.946, 6.339, 7.587], [7.26, 9.944, 14.465], [8.164, 1.892, 13.971], [9.594, 14.986, 2.11], [11.417, 10.159, 12.987], [4.522, 9.131, 11.011], [11.051, 11.085, 0.826], [2.261, 14.226, 10.642]]}}, "run_times": ["melt and quench on a learned NEP in LAMMPS, and an anneal on PET-MAD-S 1.6, 6 runs (100 atoms): 1,069 to 1,105 s each on 4 vCPUs (AMD EPYC).", "r²SCAN+rVV10 relaxation in VASP, 6 runs (100 atoms): 1,199 to 2,163 s each on 16 vCPUs (AMD EPYC, Intel Xeon).", "r²SCAN response to a field in VASP, with no result, 3 runs: 84 to 145 s each on 16 vCPUs (Intel Xeon).", "r²SCAN+rVV10 elastic constants in VASP, 6 runs (100 atoms): 1,219 to 1,689 s each on 16 vCPUs (AMD EPYC, Intel Xeon).", "HSE06 levels in VASP, 4 runs (100 atoms): 248 to 299 s each on 16 vCPUs (AMD EPYC, Intel Xeon).", "r²SCAN optical spectrum in VASP, 4 runs (100 atoms): 468 to 819 s each on 16 vCPUs (AMD EPYC, Intel Xeon).", "r²SCAN response to a field in VASP (100 atoms): 2,135 s on 16 vCPUs (Intel Xeon).", "r²SCAN+rVV10 force constants in VASP (100 atoms): 508 s on 16 vCPUs (Intel Xeon)."]}